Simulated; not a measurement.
{"formula": "GdTe3", "space_group": "Cmcm", "property": "phonon-limited electrical resistivity", "method": {"name": "Harmonic phonons and their coupling to each spin's electrons by linear response in PBEsol, without spin–orbit coupling, and then the Boltzmann equation with the spins held in the ground state's order, whose result our own script scales to the converged plasma energies", "program": "dft", "known_error": "It leaves out magnons and disorder of the spins, and in our tests it gave 0.24 to 0.79 times the measured resistivities of seven magnets that are ordered at 300 K, and Fe's current a polarisation of 21%, against 77% measured in a film (arXiv:2412.20531), but no crystal in those tests has f electrons among its bands."}, "notes": ["The mesh of phonons stands for a supercell 12 Å wide.", "The resistivity that is given without an axis is the inverse of the conductivity's mean over directions, any mean free path is a mean too, and each plasma energy a root mean square.", "Magnons and disorder of the spins are left out. They add to the resistivity and mix the two spins' currents, the more so the nearer the ordering temperature is, which isn't calculated here. PBEsol treats the f electrons of Gd as ordinary band electrons, which is wrong where they are nearly localised.", "A magnet's phonons are interpolated plainly, with no correction from the mesh for the Fermi surface, which can put λ a fifth or more off.", "These numbers are for spins that are held in order, which can itself make directions differ. If the real crystal orders only below 300 K, or not at all, then at 300 K its current isn't polarised, and any disordered moments may scatter more than the phonons do.", "It's in PBEsol since we don't run r²SCAN's linear response on magnets."], "caution": "The crystal's structure or ground state is in some doubt; see the notes after the results.", "structure": {"cell": {"a": 4.293, "b": 25.854, "c": 4.368}, "sites": [["Gd", "4c", 0, 0.17, 0.25], ["Te", "4c", 0, 0.2946, 0.25], ["Te", "4c", 0, 0.5725, 0.25], ["Te", "4c", 0, 0.9273, 0.25]], "relaxed_in": "r²SCAN+rVV10", "starting_structure": "a calculated one from the Open Quantum Materials Database"}, "values": {"resistivity_300K_microohm_cm": 13, "resistivity_by_axis_300K_microohm_cm": {"a": 9.0, "b": 980, "c": 9.0}, "current_weighted_mean_free_path_300K_nm": 15, "size_of_the_currents_spin_polarisation_percent": 0, "carriers_by_spin": {"each": {"plasma_energy_eV": 3.8, "states_at_fermi_level_per_eV_per_atom": 0.11, "electron_phonon_coupling_lambda": 0.26, "transport_electron_phonon_coupling": 0.35}}}, "ground_state": {"method": "r²SCAN+rVV10", "program": "dft", "energy_above_hull_meV_per_atom": 0, "magnetic_order": "antiferromagnetic"}, "notes_on_the_results": {"notes": ["The values aren't for the structure given, but for the one to which it relaxes again in PBEsol without dispersion forces, where its volume is 2.8% smaller. The moments within its atoms' spheres are 2% below the ground state's.", "The two spins conduct alike along every direction, so the current isn't polarised.", "Any mean free path isn't scaled to the converged plasma energies, and its convergence wasn't checked. With an eighth of the points on the mesh for the Fermi surface, the resistivity differs by up to 21%. For any spin that carries much of the current, the full mesh's density of states is within 3% of the converged one. There were 2 runs, in which the phonons' mesh, the k-points and the Fermi surface's mesh stood for supercells of the following widths. At 12, 36 and 97 Å, the Fermi surface wasn't well resolved. The run at 12, 36 and 146 Å gave this result. The phonons' own mesh wasn't refined. At q = (0, 1, 0), q = (0, 1, 0.5), q = (0.25, 0.75, 0), q = (0.25, 0.75, 0.5), q = (0.25, −0.25, 0) and q = (0.25, −0.25, 0.5) in the reciprocal axes of the cell that is given, where a distortion would double the magnetic cell, the phonons are merely interpolated, so an instability there could be missed.", "The remaining notes are on the crystal's structure and ground state.", "r²SCAN+rVV10 can choose the wrong magnetic order in a metal."]}, "run_times": {"this_property": ["PBEsol single point (16 atoms, 24 k-points, spin-polarised): 21 s on 4 vCPUs (Intel Xeon).", "PBEsol relaxation, 2 runs (16 atoms, spin-polarised): 30 s (84 k-points, 8 steps) and 73 s (192 k-points, 5 steps) on 16 vCPUs (Intel Xeon).", "PBEsol DFPT electron–phonon coupling with its ground state and Boltzmann resistivity, 2 runs (16 atoms, 108 k-points, 4-point q-mesh, spin-polarised): 8.1 h (2,048-point fine k- and q-mesh) and 10 h (6,912-point fine k- and q-mesh) on 60 vCPUs (Intel Xeon).", "Together these used 1085 vCPU-hours."]}}